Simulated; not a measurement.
{"material": "amorphous HfSiO₄ on GaN", "family": "amorphous insulators on GaN and silicon carbide", "design": {"channel": "GaN", "host": "Si", "guest": "Hf", "share": 0.5, "nitrogen": 0}, "what": "one periodic stack of amorphous HfSiO₄ and GaN(0001), with two interfaces", "formula": "Ga120Hf19H18N120O85Si19", "method": "Quenched from the melt with the learned potential PET-MAD, and partly relaxed in r²SCAN with the channel's inner planes held. The barriers use this stack's line-up, HSE06 edges for the channel, and dielectric-dependent PBE0 edges for the vibrating glass. The channel is two mirrored halves, whose backs are capped with hydrogen and face each other across a gap.", "check_against_measurements": {"summary": "Barriers for holes were compared with 18 photoemission values from three groups, mostly of simple oxides on GaN. A change of insulator within one group's values was 0.63 eV off, against 1.03 eV for predicting no change, but among the metal oxides alone it was hardly better than predicting no change. Barriers for electrons failed the same check (1.6 eV off, no better than no change), and oxynitrides, the interface's own dipole and the other properties are unchecked.", "properties": {"barrier for holes": {"bar": "missed, with an error in a change of 0.63 eV, where 0.5 was allowed and predicting no change gives 1.03", "least_change_taken_as_resolved": "0.65 eV"}}, "failed": {"barrier for electrons": "an error in a change of 1.63 eV, against a bar of 0.50 and 1.60 for predicting no change"}}, "known_limit": "Against 12 measured cases on GaN and SiC, ten of this method's conduction edges were within about 0.8 eV, as often high as low. MgO's was about 3 eV too low, and that of an oxide of Al and Ti 1.5 eV too high. So a change in the barrier for electrons between insulators was no better than predicting none.", "caveats": ["By our own rule, a cell is partly crystallised if its cations' strongest Bragg peak is over half a perfect crystal's. Glassy ones have 0.15 to 0.4 of it, and some lie between.", "The hybrid's gaps of these glasses can miss those of real films by about 2 eV either way. Silica's is 9.9 eV against a measured 8.9 (Afanas'ev and Stesmans, 2000), and MgO's barriers on GaN are 2.3 eV for holes and 0.1 for electrons, against a measured 1.2 and 2.8 (Supardan and colleagues, 2019)."], "against_photoemission": "This very pair wasn't compared. In the check's HfO₂ on GaN, the barrier for holes is 0.31 eV above the median of 2 series of measurements (whose values span 1.3 eV). In the check's SiO₂ on GaN, the barrier for holes is within 0.1 eV of the median of 2 series of measurements (whose values span 1.2 eV). This design may miss by another amount.", "quench_ps": 13.8, "partly_crystallised": false, "strongest_bragg_peak_of_the_cations": 0.283, "barriers_ev": {"electrons": 2.907, "holes": 1.5}, "r2scan_gap_at_one_k_point_ev": 2.299, "largest_force_left_ev_angstrom": 0.28, "structure_from_learned_potential": {"lattice_angstrom": [[9.567, 5.524, 0.0], [-9.567, 5.524, 0.0], [0.0, 0.0, 46.649]], "sites_fractional": [["Ga", 0.008, 0.504, 0.6026], ["Ga", 0.1754, 0.8348, 0.6004], ["Ga", 0.9983, 0.9944, 0.5991], ["Ga", 0.1676, 0.32, 0.6045], ["Ga", 0.3349, 0.6612, 0.5993], ["Ga", 0.3409, 0.1668, 0.5964], ["Ga", 0.5005, 0.4981, 0.6007], ["Ga", 0.6694, 0.8306, 0.5998], ["Ga", 0.5086, 0.0048, 0.6043], ["Ga", 0.6704, 0.3369, 0.6004], ["Ga", 0.8347, 0.6613, 0.6009], ["Ga", 0.8358, 0.168, 0.6015], ["N", 0.1689, 0.6666, 0.5864], ["N", 0.3415, 0.9978, 0.5871], ["N", 0.1684, 0.1589, 0.5865], ["N", 0.3302, 0.4903, 0.5879], ["N", 0.5028, 0.8354, 0.589], ["N", 0.5065, 0.3367, 0.5851], ["N", 0.6682, 0.6621, 0.5866], ["N", 0.8355, 0.0018, 0.5869], ["N", 0.6684, 0.1686, 0.588], ["N", 0.8404, 0.4989, 0.5879], ["N", 0.0041, 0.8294, 0.5878], ["N", 0.007, 0.3351, 0.5899], ["Ga", 0.1662, 0.6662, 0.5453], ["Ga", 0.3348, 0.9989, 0.5454], ["Ga", 0.1666, 0.1665, 0.5451], ["Ga", 0.3324, 0.4975, 0.5461], ["Ga", 0.5003, 0.8345, 0.5463], ["Ga", 0.5017, 0.3349, 0.5445], ["Ga", 0.6665, 0.6654, 0.5454], ["Ga", 0.8334, 0.0007, 0.5454], ["Ga", 0.6661, 0.1665, 0.5461], ["Ga", 0.8346, 0.4998, 0.5459], ["Ga", 0.0007, 0.8326, 0.5457], ["Ga", 0.0018, 0.3342, 0.5469], ["N", 0.0, 0.5, 0.5321], ["N", 0.1667, 0.8333, 0.5321], ["N", 0.0, 0.0, 0.5321], ["N", 0.1667, 0.3333, 0.5321], ["N", 0.3333, 0.6667, 0.5321], ["N", 0.3333, 0.1667, 0.5321], ["N", 0.5, 0.5, 0.5321], ["N", 0.6667, 0.8333, 0.5321], ["N", 0.5, 0.0, 0.5321], ["N", 0.6667, 0.3333, 0.5321], ["N", 0.8333, 0.6667, 0.5321], ["N", 0.8333, 0.1667, 0.5321], ["Ga", 0.0, 0.5, 0.4901], ["Ga", 0.1667, 0.8333, 0.4901], ["Ga", 0.0, 0.0, 0.4901], ["Ga", 0.1667, 0.3333, 0.4901], ["Ga", 0.3333, 0.6667, 0.4901], ["Ga", 0.3333, 0.1667, 0.4901], ["Ga", 0.5, 0.5, 0.4901], ["Ga", 0.6667, 0.8333, 0.4901], ["Ga", 0.5, 0.0, 0.4901], ["Ga", 0.6667, 0.3333, 0.4901], ["Ga", 0.8333, 0.6667, 0.4901], ["Ga", 0.8333, 0.1667, 0.4901], ["N", 0.1667, 0.6667, 0.4764], ["N", 0.3333, 1.0, 0.4764], ["N", 0.1667, 0.1667, 0.4764], ["N", 0.3333, 0.5, 0.4764], ["N", 0.5, 0.8333, 0.4764], ["N", 0.5, 0.3333, 0.4764], ["N", 0.6667, 0.6667, 0.4764], ["N", 0.8333, 1.0, 0.4764], ["N", 0.6667, 0.1667, 0.4764], ["N", 0.8333, 0.5, 0.4764], ["N", 0.0, 0.8333, 0.4764], ["N", 1.0, 0.3333, 0.4764], ["Ga", 0.1667, 0.6667, 0.4344], ["Ga", 0.3333, 1.0, 0.4344], ["Ga", 0.1667, 0.1667, 0.4344], ["Ga", 0.3333, 0.5, 0.4344], ["Ga", 0.5, 0.8333, 0.4344], ["Ga", 0.5, 0.3333, 0.4344], ["Ga", 0.6667, 0.6667, 0.4344], ["Ga", 0.8333, 1.0, 0.4344], ["Ga", 0.6667, 0.1667, 0.4344], ["Ga", 0.8333, 0.5, 0.4344], ["Ga", 0.0, 0.8333, 0.4344], ["Ga", 1.0, 0.3333, 0.4344], ["N", 0.0, 0.5, 0.4207], ["N", 0.1667, 0.8333, 0.4207], ["N", 0.0, 0.0, 0.4207], ["N", 0.1667, 0.3333, 0.4207], ["N", 0.3333, 0.6667, 0.4207], ["N", 0.3333, 0.1667, 0.4207], ["N", 0.5, 0.5, 0.4207], ["N", 0.6667, 0.8333, 0.4207], ["N", 0.5, 0.0, 0.4207], ["N", 0.6667, 0.3333, 0.4207], ["N", 0.8333, 0.6667, 0.4207], ["N", 0.8333, 0.1667, 0.4207], ["Ga", 0.0, 0.5, 0.3788], ["Ga", 0.1667, 0.8333, 0.3788], ["Ga", 0.0, 0.0, 0.3788], ["Ga", 0.1667, 0.3333, 0.3788], ["Ga", 0.3333, 0.6667, 0.3788], ["Ga", 0.3333, 0.1667, 0.3788], ["Ga", 0.5, 0.5, 0.3788], ["Ga", 0.6667, 0.8333, 0.3788], ["Ga", 0.5, 0.0, 0.3788], ["Ga", 0.6667, 0.3333, 0.3788], ["Ga", 0.8333, 0.6667, 0.3788], ["Ga", 0.8333, 0.1667, 0.3788], ["N", 0.1667, 0.6667, 0.365], ["N", 0.3333, 1.0, 0.365], ["N", 0.1667, 0.1667, 0.365], ["N", 0.3333, 0.5, 0.365], ["N", 0.5, 0.8333, 0.365], ["N", 0.5, 0.3333, 0.365], ["N", 0.6667, 0.6667, 0.365], ["N", 0.8333, 1.0, 0.365], ["N", 0.6667, 0.1667, 0.365], ["N", 0.8333, 0.5, 0.365], ["N", 0.0, 0.8333, 0.365], ["N", 1.0, 0.3333, 0.365], ["H", 0.3333, 1.0, 0.3432], ["H", 0.1667, 0.1667, 0.3432], ["H", 0.3333, 0.5, 0.3432], ["H", 0.5, 0.8333, 0.3432], ["H", 0.6667, 0.6667, 0.3432], ["H", 0.6667, 0.1667, 0.3432], ["H", 0.8333, 0.5, 0.3432], ["H", 0.0, 0.8333, 0.3432], ["H", 1.0, 0.3333, 0.3432], ["Ga", 0.9976, 0.5077, 0.9977], ["Ga", 0.1637, 0.835, 0.9996], ["Ga", 0.9947, 0.0038, 0.0034], ["Ga", 0.1641, 0.3399, 0.9989], ["Ga", 0.328, 0.6688, 0.9993], ["Ga", 0.3309, 0.1681, 0.0072], ["Ga", 0.4932, 0.4986, 0.9986], ["Ga", 0.6614, 0.8351, 0.0013], ["Ga", 0.4987, 0.0053, 0.9987], ["Ga", 0.6624, 0.3347, 0.0013], ["Ga", 0.8312, 0.6747, 0.9981], ["Ga", 0.8302, 0.1718, 0.0007], ["N", 0.1618, 0.6687, 0.0138], ["N", 0.3296, 0.0003, 0.0141], ["N", 0.1647, 0.1715, 0.0139], ["N", 0.3299, 0.5026, 0.0135], ["N", 0.495, 0.8372, 0.013], ["N", 0.497, 0.3348, 0.0149], ["N", 0.6616, 0.6643, 0.013], ["N", 0.8274, 0.0045, 0.0155], ["N", 0.6636, 0.169, 0.0145], ["N", 0.8292, 0.5063, 0.0123], ["N", 0.9967, 0.836, 0.0139], ["N", 0.9991, 0.3411, 0.0131], ["Ga", 0.1658, 0.666, 0.0552], ["Ga", 0.3331, 0.9981, 0.0563], ["Ga", 0.1654, 0.1679, 0.0566], ["Ga", 0.3331, 0.5006, 0.0551], ["Ga", 0.499, 0.8336, 0.0551], ["Ga", 0.5015, 0.3354, 0.0567], ["Ga", 0.6664, 0.6658, 0.0551], ["Ga", 0.8317, 0.0007, 0.0565], ["Ga", 0.6663, 0.1664, 0.0558], ["Ga", 0.8339, 0.5017, 0.0549], ["Ga", 0.9994, 0.8325, 0.0557], ["Ga", 0.0001, 0.3351, 0.0551], ["N", 0.0, 0.5, 0.0694], ["N", 0.1667, 0.8333, 0.0694], ["N", 0.0, 0.0, 0.0694], ["N", 0.1667, 0.3333, 0.0694], ["N", 0.3333, 0.6667, 0.0694], ["N", 0.3333, 0.1667, 0.0694], ["N", 0.5, 0.5, 0.0694], ["N", 0.6667, 0.8333, 0.0694], ["N", 0.5, 0.0, 0.0694], ["N", 0.6667, 0.3333, 0.0694], ["N", 0.8333, 0.6667, 0.0694], ["N", 0.8333, 0.1667, 0.0694], ["Ga", 0.0, 0.5, 0.1113], ["Ga", 0.1667, 0.8333, 0.1113], ["Ga", 0.0, 0.0, 0.1113], ["Ga", 0.1667, 0.3333, 0.1113], ["Ga", 0.3333, 0.6667, 0.1113], ["Ga", 0.3333, 0.1667, 0.1113], ["Ga", 0.5, 0.5, 0.1113], ["Ga", 0.6667, 0.8333, 0.1113], ["Ga", 0.5, 0.0, 0.1113], ["Ga", 0.6667, 0.3333, 0.1113], ["Ga", 0.8333, 0.6667, 0.1113], ["Ga", 0.8333, 0.1667, 0.1113], ["N", 0.1667, 0.6667, 0.1251], ["N", 0.3333, 1.0, 0.1251], ["N", 0.1667, 0.1667, 0.1251], ["N", 0.3333, 0.5, 0.1251], ["N", 0.5, 0.8333, 0.1251], ["N", 0.5, 0.3333, 0.1251], ["N", 0.6667, 0.6667, 0.1251], ["N", 0.8333, 1.0, 0.1251], ["N", 0.6667, 0.1667, 0.1251], ["N", 0.8333, 0.5, 0.1251], ["N", 0.0, 0.8333, 0.1251], ["N", 1.0, 0.3333, 0.1251], ["Ga", 0.1667, 0.6667, 0.167], ["Ga", 0.3333, 1.0, 0.167], ["Ga", 0.1667, 0.1667, 0.167], ["Ga", 0.3333, 0.5, 0.167], ["Ga", 0.5, 0.8333, 0.167], ["Ga", 0.5, 0.3333, 0.167], ["Ga", 0.6667, 0.6667, 0.167], ["Ga", 0.8333, 1.0, 0.167], ["Ga", 0.6667, 0.1667, 0.167], ["Ga", 0.8333, 0.5, 0.167], ["Ga", 0.0, 0.8333, 0.167], ["Ga", 1.0, 0.3333, 0.167], ["N", 0.0, 0.5, 0.1807], ["N", 0.1667, 0.8333, 0.1807], ["N", 0.0, 0.0, 0.1807], ["N", 0.1667, 0.3333, 0.1807], ["N", 0.3333, 0.6667, 0.1807], ["N", 0.3333, 0.1667, 0.1807], ["N", 0.5, 0.5, 0.1807], ["N", 0.6667, 0.8333, 0.1807], ["N", 0.5, 0.0, 0.1807], ["N", 0.6667, 0.3333, 0.1807], ["N", 0.8333, 0.6667, 0.1807], ["N", 0.8333, 0.1667, 0.1807], ["Ga", 0.0, 0.5, 0.2227], ["Ga", 0.1667, 0.8333, 0.2227], ["Ga", 0.0, 0.0, 0.2227], ["Ga", 0.1667, 0.3333, 0.2227], ["Ga", 0.3333, 0.6667, 0.2227], ["Ga", 0.3333, 0.1667, 0.2227], ["Ga", 0.5, 0.5, 0.2227], ["Ga", 0.6667, 0.8333, 0.2227], ["Ga", 0.5, 0.0, 0.2227], ["Ga", 0.6667, 0.3333, 0.2227], ["Ga", 0.8333, 0.6667, 0.2227], ["Ga", 0.8333, 0.1667, 0.2227], ["N", 0.1667, 0.6667, 0.2364], ["N", 0.3333, 1.0, 0.2364], ["N", 0.1667, 0.1667, 0.2364], ["N", 0.3333, 0.5, 0.2364], ["N", 0.5, 0.8333, 0.2364], ["N", 0.5, 0.3333, 0.2364], ["N", 0.6667, 0.6667, 0.2364], ["N", 0.8333, 1.0, 0.2364], ["N", 0.6667, 0.1667, 0.2364], ["N", 0.8333, 0.5, 0.2364], ["N", 0.0, 0.8333, 0.2364], ["N", 1.0, 0.3333, 0.2364], ["H", 0.3333, 1.0, 0.2583], ["H", 0.1667, 0.1667, 0.2583], ["H", 0.3333, 0.5, 0.2583], ["H", 0.5, 0.8333, 0.2583], ["H", 0.6667, 0.6667, 0.2583], ["H", 0.6667, 0.1667, 0.2583], ["H", 0.8333, 0.5, 0.2583], ["H", 0.0, 0.8333, 0.2583], ["H", 1.0, 0.3333, 0.2583], ["Hf", 0.317, 0.3484, 0.9319], ["Hf", 0.0613, 0.4122, 0.8055], ["O", 0.9136, 0.1728, 0.8114], ["O", 0.6678, 0.3828, 0.64], ["O", 0.3324, 0.9756, 0.8772], ["O", 0.1313, 0.2285, 0.6397], ["O", 0.5208, 0.8237, 0.9149], ["O", 0.2897, 0.0601, 0.7646], ["O", 0.491, 0.0366, 0.9607], ["O", 0.7893, 0.4721, 0.8557], ["Si", 0.8441, 0.3841, 0.8393], ["Si", 0.7665, 0.5445, 0.8838], ["O", 0.3127, 0.498, 0.9114], ["O", 0.9596, 0.0047, 0.9649], ["O", 0.8597, 0.4074, 0.8042], ["O", 0.9758, 0.3443, 0.7656], ["O", 0.6189, 0.9917, 0.8118], ["O", 0.6459, 0.3161, 0.962], ["O", 0.7267, 0.2633, 0.6821], ["Si", 0.4726, 0.363, 0.8681], ["O", 0.2276, 0.7002, 0.6844], ["Hf", 0.4954, 0.0761, 0.8416], ["O", 0.0479, 0.7559, 0.84], ["O", 0.4546, 0.4446, 0.9617], ["O", 0.6342, 0.7947, 0.7844], ["O", 0.4705, 0.452, 0.639], ["Si", 0.2483, 0.7204, 0.7814], ["O", 0.9043, 0.2024, 0.72], ["O", 0.6676, 0.0317, 0.7606], ["Si", 0.8492, 0.0521, 0.706], ["Hf", 0.324, 0.6733, 0.9205], ["O", 0.8357, 0.6721, 0.6409], ["O", 0.6862, 0.4642, 0.7004], ["O", 0.1867, 0.867, 0.7274], ["O", 0.1253, 0.0468, 0.8629], ["O", 0.8487, 0.5257, 0.9109], ["Hf", 0.5823, 0.2639, 0.7158], ["O", 0.7288, 0.2148, 0.8388], ["O", 0.2071, 0.3476, 0.8141], ["Si", 0.531, 0.1758, 0.9427], ["O", 0.59, 0.0057, 0.8693], ["O", 0.1381, 0.1564, 0.9193], ["O", 0.8287, 0.938, 0.7293], ["O", 0.5406, 0.0416, 0.6463], ["Si", 0.5773, 0.9008, 0.7814], ["O", 0.7431, 0.2885, 0.7456], ["O", 0.3856, 0.1737, 0.9339], ["Hf", 0.7663, 0.0363, 0.8452], ["O", 0.3702, 0.2624, 0.8012], ["O", 0.1544, 0.8294, 0.961], ["O", 0.4443, 0.4497, 0.8433], ["Si", 0.812, 0.8005, 0.6521], ["O", 0.9434, 0.2971, 0.9118], ["O", 0.9445, 0.6732, 0.7013], ["O", 0.764, 0.6625, 0.8005], ["O", 0.0011, 0.4175, 0.846], ["Si", 0.0759, 0.0933, 0.66], ["Hf", 0.9171, 0.9085, 0.8798], ["Hf", 0.0684, 0.126, 0.8297], ["O", 0.8433, 0.2012, 0.9616], ["O", 0.6371, 0.2097, 0.916], ["Hf", 0.8339, 0.4918, 0.6765], ["O", 0.6809, 0.8282, 0.9629], ["O", 0.8224, 0.7052, 0.8784], ["O", 0.3405, 0.2849, 0.8889], ["Hf", 0.9772, 0.1688, 0.9347], ["O", 0.7949, 0.7887, 0.6853], ["O", 0.9607, 0.9521, 0.6396], ["Si", 0.637, 0.65, 0.7811], ["O", 0.2051, 0.6153, 0.8085], ["O", 0.058, 0.8811, 0.9072], ["O", 0.4053, 0.1807, 0.6334], ["O", 0.5997, 0.466, 0.8888], ["O", 0.7141, 0.0178, 0.6859], ["O", 0.9825, 0.0878, 0.686], ["Si", 0.3794, 0.4053, 0.8116], ["Hf", 0.0271, 0.7099, 0.9324], ["O", 0.0965, 0.015, 0.8022], ["Si", 0.8284, 0.8646, 0.9499], ["Hf", 0.8376, 0.7646, 0.7254], ["Si", 0.5413, 0.8455, 0.8811], ["O", 0.6867, 0.8104, 0.6375], ["O", 0.3072, 0.6609, 0.9611], ["Hf", 0.3594, 0.0409, 0.6693], ["O", 0.4903, 0.2428, 0.853], ["O", 0.4763, 0.5286, 0.7897], ["Hf", 0.8248, 0.3468, 0.9335], ["O", 0.4601, 0.062, 0.7043], ["O", 0.8572, 0.7324, 0.956], ["O", 0.5384, 0.1657, 0.7953], ["O", 0.3425, 0.9027, 0.8263], ["O", 0.9683, 0.5235, 0.9584], ["O", 0.8184, 0.1772, 0.6397], ["O", 0.2285, 0.8381, 0.6397], ["Si", 0.1939, 0.6792, 0.6509], ["O", 0.4987, 0.2925, 0.7505], ["O", 0.2948, 0.6311, 0.637], ["Si", 0.6984, 0.1227, 0.6638], ["Hf", 0.9618, 0.8107, 0.8095], ["Si", 0.1585, 0.9091, 0.7586], ["Hf", 0.227, 0.7868, 0.8582], ["Si", 0.5042, 0.3352, 0.6497], ["O", 0.8485, 0.9427, 0.9187], ["Si", 0.4249, 0.1946, 0.7775], ["O", 0.1569, 0.8015, 0.7835], ["O", 0.6802, 0.8485, 0.8677], ["O", 0.1848, 0.047, 0.6707], ["Si", 0.9007, 0.3284, 0.7347], ["O", 0.9358, 0.1101, 0.8682], ["O", 0.674, 0.6376, 0.748], ["Hf", 0.2399, 0.0679, 0.8991], ["O", 0.1639, 0.6984, 0.904], ["O", 0.8849, 0.9194, 0.8334], ["O", 0.4582, 0.2628, 0.6809], ["O", 0.4124, 0.8225, 0.7752], ["Hf", 0.7396, 0.1962, 0.7874], ["O", 0.1869, 0.6239, 0.7529], ["O", 0.9877, 0.8469, 0.759], ["O", 0.3827, 0.7372, 0.8693], ["Hf", 0.1147, 0.669, 0.718], ["O", 0.0271, 0.5602, 0.6429], ["O", 0.958, 0.4571, 0.7117], ["O", 0.1484, 0.311, 0.9595]]}, "structure_after_r2scan": {"lattice_angstrom": [[9.567, 5.524, 0.0], [-9.567, 5.524, 0.0], [0.0, 0.0, 46.649]], "sites_fractional": [["Ga", 0.0078, 0.5037, 0.6034], ["Ga", 0.1751, 0.8333, 0.6022], ["Ga", 0.0002, 0.9944, 0.599], ["Ga", 0.1666, 0.319, 0.605], ["Ga", 0.3352, 0.6615, 0.601], ["Ga", 0.3415, 0.1675, 0.5969], ["Ga", 0.5015, 0.4986, 0.6009], ["Ga", 0.6712, 0.8306, 0.6006], ["Ga", 0.5092, 0.0054, 0.6046], ["Ga", 0.6712, 0.337, 0.6008], ["Ga", 0.8357, 0.6609, 0.6001], ["Ga", 0.8356, 0.1675, 0.6018], ["N", 0.1696, 0.6667, 0.5874], ["N", 0.3404, 0.9967, 0.588], ["N", 0.1693, 0.1598, 0.5867], ["N", 0.3302, 0.491, 0.5887], ["N", 0.5038, 0.8349, 0.5896], ["N", 0.5072, 0.3366, 0.5854], ["N", 0.6688, 0.6625, 0.5866], ["N", 0.8368, 0.0018, 0.5872], ["N", 0.6687, 0.1685, 0.588], ["N", 0.8412, 0.498, 0.5878], ["N", 0.0062, 0.8297, 0.5876], ["N", 0.007, 0.335, 0.5902], ["Ga", 0.1663, 0.6665, 0.5459], ["Ga", 0.3344, 0.9983, 0.5459], ["Ga", 0.1668, 0.1667, 0.5453], ["Ga", 0.3323, 0.4978, 0.5465], ["Ga", 0.5004, 0.8343, 0.5467], ["Ga", 0.5019, 0.335, 0.5447], ["Ga", 0.6665, 0.6656, 0.5454], ["Ga", 0.8334, 0.0006, 0.5456], ["Ga", 0.6661, 0.1666, 0.5462], ["Ga", 0.8347, 0.4995, 0.5459], ["Ga", 0.0014, 0.8327, 0.5457], ["Ga", 0.0017, 0.3343, 0.5471], ["N", 0.0, 0.5, 0.5321], ["N", 0.1667, 0.8333, 0.5321], ["N", 0.0, 0.0, 0.5321], ["N", 0.1667, 0.3333, 0.5321], ["N", 0.3333, 0.6667, 0.5321], ["N", 0.3333, 0.1667, 0.5321], ["N", 0.5, 0.5, 0.5321], ["N", 0.6667, 0.8333, 0.5321], ["N", 0.5, 0.0, 0.5321], ["N", 0.6667, 0.3333, 0.5321], ["N", 0.8333, 0.6667, 0.5321], ["N", 0.8333, 0.1667, 0.5321], ["Ga", 0.0, 0.5, 0.4901], ["Ga", 0.1667, 0.8333, 0.4901], ["Ga", 0.0, 0.0, 0.4901], ["Ga", 0.1667, 0.3333, 0.4901], ["Ga", 0.3333, 0.6667, 0.4901], ["Ga", 0.3333, 0.1667, 0.4901], ["Ga", 0.5, 0.5, 0.4901], ["Ga", 0.6667, 0.8333, 0.4901], ["Ga", 0.5, 0.0, 0.4901], ["Ga", 0.6667, 0.3333, 0.4901], ["Ga", 0.8333, 0.6667, 0.4901], ["Ga", 0.8333, 0.1667, 0.4901], ["N", 0.1667, 0.6667, 0.4764], ["N", 0.3333, 1.0, 0.4764], ["N", 0.1667, 0.1667, 0.4764], ["N", 0.3333, 0.5, 0.4764], ["N", 0.5, 0.8333, 0.4764], ["N", 0.5, 0.3333, 0.4764], ["N", 0.6667, 0.6667, 0.4764], ["N", 0.8333, 1.0, 0.4764], ["N", 0.6667, 0.1667, 0.4764], ["N", 0.8333, 0.5, 0.4764], ["N", 0.0, 0.8333, 0.4764], ["N", 1.0, 0.3333, 0.4764], ["Ga", 0.1667, 0.6667, 0.4344], ["Ga", 0.3333, 1.0, 0.4344], ["Ga", 0.1667, 0.1667, 0.4344], ["Ga", 0.3333, 0.5, 0.4344], ["Ga", 0.5, 0.8333, 0.4344], ["Ga", 0.5, 0.3333, 0.4344], ["Ga", 0.6667, 0.6667, 0.4344], ["Ga", 0.8333, 1.0, 0.4344], ["Ga", 0.6667, 0.1667, 0.4344], ["Ga", 0.8333, 0.5, 0.4344], ["Ga", 0.0, 0.8333, 0.4344], ["Ga", 1.0, 0.3333, 0.4344], ["N", 0.0, 0.5, 0.4207], ["N", 0.1667, 0.8333, 0.4207], ["N", 0.0, 0.0, 0.4207], ["N", 0.1667, 0.3333, 0.4207], ["N", 0.3333, 0.6667, 0.4207], ["N", 0.3333, 0.1667, 0.4207], ["N", 0.5, 0.5, 0.4207], ["N", 0.6667, 0.8333, 0.4207], ["N", 0.5, 0.0, 0.4207], ["N", 0.6667, 0.3333, 0.4207], ["N", 0.8333, 0.6667, 0.4207], ["N", 0.8333, 0.1667, 0.4207], ["Ga", 0.0, 0.5, 0.3788], ["Ga", 0.1667, 0.8333, 0.3788], ["Ga", 0.0, 0.0, 0.3788], ["Ga", 0.1667, 0.3333, 0.3788], ["Ga", 0.3333, 0.6667, 0.3788], ["Ga", 0.3333, 0.1667, 0.3788], ["Ga", 0.5, 0.5, 0.3788], ["Ga", 0.6667, 0.8333, 0.3788], ["Ga", 0.5, 0.0, 0.3788], ["Ga", 0.6667, 0.3333, 0.3788], ["Ga", 0.8333, 0.6667, 0.3788], ["Ga", 0.8333, 0.1667, 0.3788], ["N", 0.1667, 0.6667, 0.365], ["N", 0.3333, 1.0, 0.365], ["N", 0.1667, 0.1667, 0.365], ["N", 0.3333, 0.5, 0.365], ["N", 0.5, 0.8333, 0.365], ["N", 0.5, 0.3333, 0.365], ["N", 0.6667, 0.6667, 0.365], ["N", 0.8333, 1.0, 0.365], ["N", 0.6667, 0.1667, 0.365], ["N", 0.8333, 0.5, 0.365], ["N", 0.0, 0.8333, 0.365], ["N", 1.0, 0.3333, 0.365], ["H", 0.3333, 1.0, 0.3432], ["H", 0.1667, 0.1667, 0.3432], ["H", 0.3333, 0.5, 0.3432], ["H", 0.5, 0.8333, 0.3432], ["H", 0.6667, 0.6667, 0.3432], ["H", 0.6667, 0.1667, 0.3432], ["H", 0.8333, 0.5, 0.3432], ["H", 0.0, 0.8333, 0.3432], ["H", 1.0, 0.3333, 0.3432], ["Ga", 0.9975, 0.5069, 0.9975], ["Ga", 0.1632, 0.8335, 0.9991], ["Ga", 0.9945, 0.0025, 0.0032], ["Ga", 0.1643, 0.3384, 0.9984], ["Ga", 0.3276, 0.6678, 0.9989], ["Ga", 0.3314, 0.1681, 0.0064], ["Ga", 0.4928, 0.4966, 0.9986], ["Ga", 0.6613, 0.8342, 0.0013], ["Ga", 0.4988, 0.0044, 0.9987], ["Ga", 0.6623, 0.3332, 0.0009], ["Ga", 0.8307, 0.6731, 0.9979], ["Ga", 0.8307, 0.1705, 0.0003], ["N", 0.1618, 0.668, 0.0137], ["N", 0.3291, 0.9995, 0.0138], ["N", 0.1646, 0.1703, 0.0138], ["N", 0.3298, 0.5017, 0.0133], ["N", 0.495, 0.8361, 0.0129], ["N", 0.4978, 0.3338, 0.015], ["N", 0.6615, 0.6633, 0.0129], ["N", 0.8276, 0.0036, 0.0154], ["N", 0.6644, 0.1682, 0.0144], ["N", 0.8289, 0.505, 0.0123], ["N", 0.9964, 0.8348, 0.0138], ["N", 0.9994, 0.3403, 0.0129], ["Ga", 0.1657, 0.666, 0.055], ["Ga", 0.3328, 0.9981, 0.0559], ["Ga", 0.1655, 0.1679, 0.0563], ["Ga", 0.3328, 0.5004, 0.0549], ["Ga", 0.4988, 0.8335, 0.055], ["Ga", 0.5014, 0.3351, 0.0565], ["Ga", 0.6664, 0.6656, 0.055], ["Ga", 0.8316, 0.0007, 0.0563], ["Ga", 0.6665, 0.1664, 0.0556], ["Ga", 0.8337, 0.5015, 0.0547], ["Ga", 0.9994, 0.8323, 0.0555], ["Ga", 0.0002, 0.3351, 0.0548], ["N", 0.0, 0.5, 0.0694], ["N", 0.1667, 0.8333, 0.0694], ["N", 0.0, 0.0, 0.0694], ["N", 0.1667, 0.3333, 0.0694], ["N", 0.3333, 0.6667, 0.0694], ["N", 0.3333, 0.1667, 0.0694], ["N", 0.5, 0.5, 0.0694], ["N", 0.6667, 0.8333, 0.0694], ["N", 0.5, 0.0, 0.0694], ["N", 0.6667, 0.3333, 0.0694], ["N", 0.8333, 0.6667, 0.0694], ["N", 0.8333, 0.1667, 0.0694], ["Ga", 0.0, 0.5, 0.1113], ["Ga", 0.1667, 0.8333, 0.1113], ["Ga", 0.0, 0.0, 0.1113], ["Ga", 0.1667, 0.3333, 0.1113], ["Ga", 0.3333, 0.6667, 0.1113], ["Ga", 0.3333, 0.1667, 0.1113], ["Ga", 0.5, 0.5, 0.1113], ["Ga", 0.6667, 0.8333, 0.1113], ["Ga", 0.5, 0.0, 0.1113], ["Ga", 0.6667, 0.3333, 0.1113], ["Ga", 0.8333, 0.6667, 0.1113], ["Ga", 0.8333, 0.1667, 0.1113], ["N", 0.1667, 0.6667, 0.1251], ["N", 0.3333, 1.0, 0.1251], ["N", 0.1667, 0.1667, 0.1251], ["N", 0.3333, 0.5, 0.1251], ["N", 0.5, 0.8333, 0.1251], ["N", 0.5, 0.3333, 0.1251], ["N", 0.6667, 0.6667, 0.1251], ["N", 0.8333, 1.0, 0.1251], ["N", 0.6667, 0.1667, 0.1251], ["N", 0.8333, 0.5, 0.1251], ["N", 0.0, 0.8333, 0.1251], ["N", 1.0, 0.3333, 0.1251], ["Ga", 0.1667, 0.6667, 0.167], ["Ga", 0.3333, 1.0, 0.167], ["Ga", 0.1667, 0.1667, 0.167], ["Ga", 0.3333, 0.5, 0.167], ["Ga", 0.5, 0.8333, 0.167], ["Ga", 0.5, 0.3333, 0.167], ["Ga", 0.6667, 0.6667, 0.167], ["Ga", 0.8333, 1.0, 0.167], ["Ga", 0.6667, 0.1667, 0.167], ["Ga", 0.8333, 0.5, 0.167], ["Ga", 0.0, 0.8333, 0.167], ["Ga", 1.0, 0.3333, 0.167], ["N", 0.0, 0.5, 0.1807], ["N", 0.1667, 0.8333, 0.1807], ["N", 0.0, 0.0, 0.1807], ["N", 0.1667, 0.3333, 0.1807], ["N", 0.3333, 0.6667, 0.1807], ["N", 0.3333, 0.1667, 0.1807], ["N", 0.5, 0.5, 0.1807], ["N", 0.6667, 0.8333, 0.1807], ["N", 0.5, 0.0, 0.1807], ["N", 0.6667, 0.3333, 0.1807], ["N", 0.8333, 0.6667, 0.1807], ["N", 0.8333, 0.1667, 0.1807], ["Ga", 0.0, 0.5, 0.2227], ["Ga", 0.1667, 0.8333, 0.2227], ["Ga", 0.0, 0.0, 0.2227], ["Ga", 0.1667, 0.3333, 0.2227], ["Ga", 0.3333, 0.6667, 0.2227], ["Ga", 0.3333, 0.1667, 0.2227], ["Ga", 0.5, 0.5, 0.2227], ["Ga", 0.6667, 0.8333, 0.2227], ["Ga", 0.5, 0.0, 0.2227], ["Ga", 0.6667, 0.3333, 0.2227], ["Ga", 0.8333, 0.6667, 0.2227], ["Ga", 0.8333, 0.1667, 0.2227], ["N", 0.1667, 0.6667, 0.2364], ["N", 0.3333, 1.0, 0.2364], ["N", 0.1667, 0.1667, 0.2364], ["N", 0.3333, 0.5, 0.2364], ["N", 0.5, 0.8333, 0.2364], ["N", 0.5, 0.3333, 0.2364], ["N", 0.6667, 0.6667, 0.2364], ["N", 0.8333, 1.0, 0.2364], ["N", 0.6667, 0.1667, 0.2364], ["N", 0.8333, 0.5, 0.2364], ["N", 0.0, 0.8333, 0.2364], ["N", 1.0, 0.3333, 0.2364], ["H", 0.3333, 1.0, 0.2583], ["H", 0.1667, 0.1667, 0.2583], ["H", 0.3333, 0.5, 0.2583], ["H", 0.5, 0.8333, 0.2583], ["H", 0.6667, 0.6667, 0.2583], ["H", 0.6667, 0.1667, 0.2583], ["H", 0.8333, 0.5, 0.2583], ["H", 0.0, 0.8333, 0.2583], ["H", 1.0, 0.3333, 0.2583], ["Hf", 0.3177, 0.343, 0.9316], ["Hf", 0.0683, 0.443, 0.8016], ["O", 0.8943, 0.1571, 0.811], ["O", 0.6687, 0.3784, 0.6403], ["O", 0.3203, 0.9643, 0.8726], ["O", 0.13, 0.2293, 0.6406], ["O", 0.5152, 0.8252, 0.9155], ["O", 0.2847, 0.0631, 0.7643], ["O", 0.4894, 0.034, 0.9609], ["O", 0.7941, 0.4729, 0.8556], ["Si", 0.8422, 0.3807, 0.8382], ["Si", 0.764, 0.5403, 0.8836], ["O", 0.3168, 0.4965, 0.9122], ["O", 0.9588, 0.0018, 0.9648], ["O", 0.8554, 0.4075, 0.8031], ["O", 0.9646, 0.3267, 0.7659], ["O", 0.605, 0.9849, 0.8121], ["O", 0.6452, 0.312, 0.9617], ["O", 0.7282, 0.2629, 0.6828], ["Si", 0.4681, 0.358, 0.8669], ["O", 0.2113, 0.6761, 0.6881], ["Hf", 0.4833, 0.0657, 0.8398], ["O", 0.0391, 0.7669, 0.8425], ["O", 0.4519, 0.4349, 0.9623], ["O", 0.627, 0.7937, 0.7839], ["O", 0.4798, 0.4599, 0.6394], ["Si", 0.2515, 0.7555, 0.7935], ["O", 0.8911, 0.1849, 0.7204], ["O", 0.6558, 0.0281, 0.7608], ["Si", 0.8329, 0.037, 0.7052], ["Hf", 0.3203, 0.6687, 0.92], ["O", 0.843, 0.6713, 0.6396], ["O", 0.6959, 0.4693, 0.7012], ["O", 0.203, 0.8512, 0.7317], ["O", 0.1204, 0.0543, 0.8621], ["O", 0.8443, 0.5206, 0.911], ["Hf", 0.5809, 0.2677, 0.7167], ["O", 0.7217, 0.2128, 0.8378], ["O", 0.2019, 0.3609, 0.8118], ["Si", 0.5322, 0.1717, 0.942], ["O", 0.5794, 0.0012, 0.8687], ["O", 0.139, 0.1508, 0.9192], ["O", 0.8037, 0.9174, 0.7277], ["O", 0.538, 0.0464, 0.6463], ["Si", 0.566, 0.8965, 0.7813], ["O", 0.7378, 0.2838, 0.7453], ["O", 0.3883, 0.1691, 0.932], ["Hf", 0.7576, 0.0304, 0.8456], ["O", 0.361, 0.2629, 0.8007], ["O", 0.1491, 0.8229, 0.9606], ["O", 0.4358, 0.4444, 0.8428], ["Si", 0.8225, 0.7995, 0.6514], ["O", 0.9535, 0.3037, 0.9122], ["O", 0.9564, 0.664, 0.7069], ["O", 0.7644, 0.6699, 0.8002], ["O", 0.9997, 0.4137, 0.8436], ["Si", 0.0735, 0.0929, 0.6607], ["Hf", 0.9159, 0.906, 0.8794], ["Hf", 0.0579, 0.1344, 0.8291], ["O", 0.8446, 0.1976, 0.9612], ["O", 0.6415, 0.2036, 0.916], ["Hf", 0.8452, 0.4887, 0.6789], ["O", 0.6806, 0.8269, 0.963], ["O", 0.8162, 0.7016, 0.8805], ["O", 0.3382, 0.2831, 0.8883], ["Hf", 0.9782, 0.1655, 0.9336], ["O", 0.8133, 0.7815, 0.6845], ["O", 0.9707, 0.9514, 0.6393], ["Si", 0.6341, 0.6512, 0.781], ["O", 0.1951, 0.6375, 0.8196], ["O", 0.0606, 0.8813, 0.9063], ["O", 0.3988, 0.1848, 0.6344], ["O", 0.5966, 0.4585, 0.8876], ["O", 0.7004, 0.0107, 0.6851], ["O", 0.967, 0.0763, 0.685], ["Si", 0.3713, 0.4069, 0.8109], ["Hf", 0.0223, 0.7084, 0.9314], ["O", 0.0842, 0.0233, 0.8015], ["Si", 0.8273, 0.8627, 0.9497], ["Hf", 0.8337, 0.7555, 0.7256], ["Si", 0.5352, 0.8438, 0.8816], ["O", 0.697, 0.8136, 0.6381], ["O", 0.3041, 0.6582, 0.9609], ["Hf", 0.3571, 0.0454, 0.6699], ["O", 0.4836, 0.2352, 0.8522], ["O", 0.4744, 0.5306, 0.7898], ["Hf", 0.8275, 0.3447, 0.9333], ["O", 0.4559, 0.0662, 0.7048], ["O", 0.8552, 0.7299, 0.9558], ["O", 0.5288, 0.1615, 0.7953], ["O", 0.3265, 0.886, 0.8222], ["O", 0.966, 0.5215, 0.9585], ["O", 0.8162, 0.1761, 0.6399], ["O", 0.2232, 0.8342, 0.6429], ["Si", 0.1921, 0.675, 0.654], ["O", 0.4963, 0.2958, 0.7509], ["O", 0.2998, 0.6387, 0.6389], ["Si", 0.695, 0.123, 0.6636], ["Hf", 0.9596, 0.8191, 0.8105], ["Si", 0.1565, 0.9113, 0.7583], ["Hf", 0.2088, 0.763, 0.8581], ["Si", 0.508, 0.3391, 0.65], ["O", 0.848, 0.94, 0.9185], ["Si", 0.4203, 0.1963, 0.7777], ["O", 0.1379, 0.8115, 0.7864], ["O", 0.6722, 0.8442, 0.8684], ["O", 0.1844, 0.0538, 0.6736], ["Si", 0.8913, 0.3121, 0.7351], ["O", 0.9247, 0.1076, 0.8692], ["O", 0.6693, 0.6314, 0.7483], ["Hf", 0.2403, 0.0663, 0.8963], ["O", 0.1563, 0.6905, 0.9029], ["O", 0.8785, 0.9191, 0.8345], ["O", 0.4628, 0.2707, 0.6814], ["O", 0.3987, 0.8138, 0.776], ["Hf", 0.7384, 0.1907, 0.7883], ["O", 0.155, 0.61, 0.7683], ["O", 0.9917, 0.8609, 0.7545], ["O", 0.3773, 0.7344, 0.8701], ["Hf", 0.1167, 0.6518, 0.7247], ["O", 0.0271, 0.5556, 0.6442], ["O", 0.9616, 0.4447, 0.7131], ["O", 0.1488, 0.3054, 0.9593]]}, "definitions": "The barrier for holes is the channel's valence edge less the insulator's, and that for electrons is the insulator's conduction edge less the channel's. By our own rule, the glass's valence edge passes over one filled level for every 20 anions, which in oxides usually puts it 0.2 to 0.7 eV under the highest, and with nitrogen can put it further. Its conduction edge passes over up to as many empty levels that are spread over fewer than ten atoms.", "run_times": ["r²SCAN and HSE06 on the channel's crystal (4 atoms): 11 s on 16 vCPUs (Intel Xeon).", "melt, quench and vibrations of the glass with PET-MAD, 6 runs (108 atoms): 848 to 2,033 s each on 4 vCPUs (AMD EPYC, Intel Xeon).", "r²SCAN relaxation of the glass in the DFT code, 6 runs (108 atoms): 125 to 521 s each on 16 vCPUs (AMD EPYC, Intel Xeon).", "levels of the glass in the DFT code, once with HSE06 and twice with dielectric-dependent PBE0, 6 runs (108 atoms): 339 to 556 s each on 16 vCPUs (AMD EPYC).", "melt and quench of the insulator on the channel with PET-MAD, 10 runs (291 atoms): 788 to 2,720 s each on 16 vCPUs (AMD EPYC, Intel Xeon).", "r²SCAN relaxation of the stack in the DFT code, 10 runs (381 atoms): 470 to 856 s each on 16 vCPUs (AMD EPYC)."]}